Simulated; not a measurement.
{"formula": "Cu8Au", "space_group": "I4/mmm", "property": "relaxed structure and formation energy", "method": {"name": "r²SCAN", "program": "dft", "known_error": "On alloys and other crystals with few anions or none in our tests, it missed measured formation enthalpies by 0.05 eV per atom and volumes by 1.5% on average. Its competing phases and elements may have used any of our builds. Put on one zero, their energies agreed within 0.13 meV per atom in nine of ten, but about one magnetic run in fifty ended in another state."}, "notes": ["A learned potential took the relaxation's first steps, and DFT finished it. No distortion of lower symmetry was looked for, except any that an order of spins or orbitals brings, so the crystal may be unstable against one.", "The values with spin–orbit coupling rest on a further run, with no atom moved. All the others leave it out.", "The hull is built from a list of measured and predicted phases of these elements, in the same method. Most of those were relaxed by a learned potential and then loosely by DFT, which in a few left the potential's cell as it was.", "In our tests the cohesive energies of 22 transition metals missed by 0.4 eV per atom on average, and a compound carries its elements' errors in proportion.", "The states at the Fermi level are averaged over about 0.1 eV.", "A label such as Cu1 counts that element's sites, in the structure's order.", "The formation energy is relative to fcc Cu and fcc Au.", "Our list of phases has no other structure of this formula, so none was compared."], "values": {"formation_energy_eV_per_atom": -0.008, "energy_above_hull_meV_per_atom": 10, "cohesive_energy_eV_per_atom": 3.85, "band_gap_eV": 0.0, "states_at_fermi_level_per_eV_per_atom": 0.29, "unenhanced_sommerfeld_coefficient_mJ_per_K2_per_mol_of_atoms": 0.68, "density_g_per_cm3": 10.7, "volume_Å3_per_atom": 12.16, "magnetic_order": "none", "formation_energy_with_spin_orbit_eV_per_atom": -0.014, "band_gap_with_spin_orbit_eV": 0.0, "states_at_fermi_level_with_spin_orbit_per_eV_per_atom": 0.29, "dimensions_of_bonding": 3, "is_polar": false, "nearest_neighbours_Å": {"Cu–Cu": 2.48, "Cu–Au": 2.63}, "neighbours": {"Cu1": "10 Cu at 2.48 to 2.69 Å and 2 Au at 2.63 Å [cuboctahedron]", "Cu2": "11 Cu at 2.50 to 2.60 Å and 1 Au at 2.63 Å [cuboctahedron]", "Au": "12 Cu at 2.63 Å [cuboctahedron]"}, "shortest_distances_of_other_pairs_Å": {"Au–Au": 3.63}, "lowest_mixture_of_other_formulas": [{"formula": "Cu", "share_of_atoms": 0.556}, {"formula": "Cu3Au", "space_group": "Pm-3m", "share_of_atoms": 0.444, "formation_energy_eV_per_atom": -0.041, "structure_is_from": "the Materials Project"}], "energy_above_that_mixture_meV_per_atom": 10}, "structure": {"cell": {"a": 7.765, "c": 3.63}, "sites": [["Cu", "8h", 0.3271, 0.3271, 0], ["Cu", "8i", 0.3391, 0, 0], ["Au", "2a", 0, 0, 0]], "relaxed_in": "r²SCAN", "before_relaxation": {"source": "a calculated one from the Alexandria database", "space_group": "I4/mmm", "cell": {"a": 7.896, "c": 3.656}, "sites": [["Cu", "8h", 0.3273, 0.3273, 0], ["Cu", "8i", 0.3389, 0, 0], ["Au", "2a", 0, 0, 0]]}}, "notes_on_the_results": {"notes": ["The relaxed crystal is itself among the listed phases, one from Alexandria.", "No lower state came from starting with parallel spins."]}, "run_times": {"relaxation_and_ground_state": ["The learned potential PET-MAD, first guess at the structure, which DFT may not use (9 atoms): 13 s on 4 vCPUs (AMD EPYC).", "r²SCAN single point, 5 runs (9 atoms): from 5 s (81 k-points, spin-polarised) to 24 s (1,029 k-points) on 4 vCPUs, summing to 67 s.", "r²SCAN relaxation, 2 runs (9 atoms, 5 steps): 11 s (320 k-points) and 56 s (1,029 k-points) on 4 vCPUs (Intel Xeon).", "r²SCAN single point with band energies (9 atoms, 375 k-points, bands at 229 k-points): 24 s on 4 vCPUs (AMD EPYC 9R45).", "r²SCAN single point with density of states (9 atoms, 192 k-points, 1,536-point k-mesh for the density of states): 12 s on 4 vCPUs (Intel Xeon 6975P-C).", "r²SCAN+SOC single point with density of states (9 atoms, 192 k-points, 1,536-point k-mesh for the density of states): 39 s on 4 vCPUs (Intel Xeon 6975P-C).", "Together these used 15 vCPU-minutes."]}}